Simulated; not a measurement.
{"formula": "Ca2Pd4GaAl3", "space_group": "P-4m2", "property": "electric field gradients and quadrupole couplings", "method": {"name": "r²SCAN", "program": "our DFT code", "known_error": "In our tests on 74 crystals, 83 quadrupole couplings of various elements lay typically 10% from the measured ones, and within 25% four times in five, though small ones can be far off."}, "notes": ["The gradients are for atoms at rest. Vzz is the tensor's principal value of largest size. A coupling is the size of eQVzz/h, for the isotope's tabulated quadrupole moment Q (Stone, IAEA, INDC(NDS)-0833, 2021). A site's number counts its element's sites in the structure's order."], "caution": "Some of these results are doubtful; see the notes after them.", "structure": {"cell": {"a": 4.385, "c": 9.826}, "sites": [["Ca", "2g", 0, 0.5, 0.2464], ["Pd", "1a", 0, 0, 0], ["Pd", "1b", 0.5, 0.5, 0], ["Pd", "2g", 0, 0.5, 0.6295], ["Ga", "1c", 0.5, 0.5, 0.5], ["Al", "1d", 0, 0, 0.5], ["Al", "2g", 0, 0.5, 0.8792]], "relaxed_in": "r²SCAN", "starting_structure": "a calculated one from the Alexandria database"}, "values": {"sites": {"Ca": {"Vzz_1e21_V_per_m2": 0.6, "asymmetry": 0.45, "isotope": "43Ca", "quadrupole_coupling_size_MHz": 0.59, "highest_NQR_line_MHz": 0.124}, "Pd1": {"Vzz_1e21_V_per_m2": 7.93, "asymmetry": 0.0, "isotope": "105Pd", "quadrupole_coupling_size_MHz": 126, "highest_NQR_line_MHz": 37.9}, "Pd2": {"Vzz_1e21_V_per_m2": 7.82, "asymmetry": 0.0, "isotope": "105Pd", "quadrupole_coupling_size_MHz": 125, "highest_NQR_line_MHz": 37.4}, "Pd3": {"Vzz_1e21_V_per_m2": -1.2, "asymmetry": 0.17, "isotope": "105Pd", "quadrupole_coupling_size_MHz": 19.2, "highest_NQR_line_MHz": 5.71}, "Ga": {"Vzz_1e21_V_per_m2": 1.64, "asymmetry": 0.0, "isotope": "69Ga", "quadrupole_coupling_size_MHz": 6.77, "highest_NQR_line_MHz": 3.38}, "Al1": {"Vzz_1e21_V_per_m2": 0.15, "asymmetry": 0.0, "Vzz_axis": "along c", "isotope": "27Al", "quadrupole_coupling_size_MHz": 0.518, "highest_NQR_line_MHz": 0.155}, "Al2": {"Vzz_1e21_V_per_m2": -0.91, "asymmetry": 0.03, "Vzz_axis": "along c (towards a neighbouring Pd)", "isotope": "27Al", "quadrupole_coupling_size_MHz": 3.24, "highest_NQR_line_MHz": 0.971}}}, "ground_state": {"method": "r²SCAN", "program": "our DFT code", "energy_above_hull_meV_per_atom": 50, "magnetic_order": "none"}, "notes_on_the_results": {"notes": ["At Al1, a coarser mesh of k-points changes the gradient by 11%.", "By Löwdin's projections, Al1's p orbital along the axis of Vzz holds 0.77 electrons, and the two across it 0.70 each on average; Al2's p orbital along the axis of Vzz holds 0.79 electrons, and the two across it 0.75 each on average. These counts move charge from anions to cations, so they compare only between sites with like neighbours, and to about 0.03 electron. In our tests an imbalance of under 0.2 electron followed the gradient poorly.", "The gradient at Pd1, Pd2 and Pd3 is what is left of large parts that cancel. In our repeats of gradients over 0.3 × 10²¹ V/m² that passed our other checks, our DFT code's and VASP's sizes differed by over a quarter at 3 of 36 sites of Pd and 12 of 55 of Pt.", "At Ca, Pd1, Pd2, Pd3 and Ga, a coarser mesh of k-points may change the gradient by up to a quarter, or by 0.04 × 10²¹ V/m² where it is small."]}, "run_times": {"this_property": ["Our DFT code, r²SCAN single point with electric field gradients (10 atoms, 2,028 k-points): 20 s on 16 vCPUs (AMD EPYC).", "Our DFT code, r²SCAN single point with electric field gradients (10 atoms, 968 k-points): 63 s on 4 vCPUs (Intel Xeon).", "Our DFT code, r²SCAN single point (10 atoms, 486 k-points): 38 s on 4 vCPUs (AMD EPYC).", "Together these used 12 vCPU-minutes."]}}